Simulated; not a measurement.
{"formula": "Zr3CoCu2", "space_group": "Cmmm", "property": "magnetic ordering temperature, exchange couplings and magnons", "method": {"name": "r²SCAN linear response, with a classical Monte Carlo", "program": "The DFT code and UppASD 6.0.2"}, "notes": ["The spins are turned slightly, with all the electrons free to relax, and the energy is mapped on E = −Σ J e·e over pairs of unit vectors, so a positive J favours parallel spins.", "The Curie–Weiss temperature is much rougher than an ordering temperature, and can have the wrong sign where couplings compete.", "A coupling's neighbours are the number of such pairs that an atom of its first site has, on average.", "An element's sites are numbered as they come in the structure.", "The remaining notes are on the crystal's structure and ground state.", "r²SCAN puts the magnetic metals Cr, Fe and Co too low in energy beside many of their compounds, so one that has been made can seem unstable, most of all where that element is among its competing phases.", "r²SCAN can give a metal moments that are too large, or that the real one lacks, and can choose the wrong order."], "caution": "Some of these results are doubtful; see the notes after them.", "structure": {"cell": {"a": 4.612, "b": 13.746, "c": 3.235}, "sites": [["Zr", "2a", 0, 0, 0], ["Zr", "4i", 0, 0.3373, 0], ["Co", "2c", 0.5, 0, 0.5], ["Cu", "4j", 0, 0.1705, 0.5]], "relaxed_in": "r²SCAN", "starting_structure": "a calculated one from the Alexandria database"}, "values": {"curie_temperature_K": 433, "mean_field_temperature_K": 528, "curie_weiss_temperature_K": 528, "model_keeps_the_order": true, "magnon_bandwidth_meV": 278, "mean_spins_by_hirshfeld_partitioning_μB": {"Co": 1.43}, "chief_couplings": [{"pair": "Co–Co", "distance_Å": 3.24, "neighbours": 2, "J_meV": 30.5}, {"pair": "Co–Co", "distance_Å": 4.61, "neighbours": 2, "J_meV": 5.4}, {"pair": "Co–Co", "distance_Å": 5.63, "neighbours": 4, "J_meV": 3.7}, {"pair": "Co–Co", "distance_Å": 6.47, "neighbours": 2, "J_meV": 2.1}, {"pair": "Co–Co", "distance_Å": 7.25, "neighbours": 4, "J_meV": 1.6}, {"pair": "Co–Co", "distance_Å": 7.94, "neighbours": 8, "J_meV": 1.7}, {"pair": "Co–Co", "distance_Å": 7.94, "neighbours": 4, "J_meV": 0.7}]}, "ground_state": {"method": "r²SCAN", "program": "dft", "energy_above_hull_meV_per_atom": 39, "magnetic_order": "ferrimagnetic"}, "notes_on_the_results": {"notes": ["In this calculation it is a metal. The moments on Zr1 (0.51 μB), Zr2 (0.50 μB) and Cu (0.14 μB) count as induced, and not as spins. Induced moments are by Hirshfeld's partitioning. The spins of Co are given the atoms' own moments, by Hirshfeld's partitioning, since the DFT code's figure for the moment that turns with each is much smaller, or of the other sign. The magnons depend on that choice, and are rough.", "All of one atom's couplings add up to: Co +136 meV. The model fades them out between 12 and 24 Å, and each sum is of the faded ones, though the chief couplings are given whole.", "In the model this order is stable against every small turn, so no spiral, canting or other order lies lower.", "The magnons are from linear spin-wave theory without anisotropy, and the stiffness D of ħω = Dq² is 5590 meV Å², the geometric mean of three principal values that run from 5100 to 6400. That is an exchange stiffness A of 8.1 pJ/m. The stiffness is for the crystal's own net moment, which is 0.26 times the sum of the model's spins. With the two so far apart, neither stiffness is given as a value. The higher magnons would be broadened by the electrons' spin flips.", "The response is on a k-mesh of 972 points, with a smearing of 0.1 eV.", "A metal's distant couplings converge slowly. In our test on 142 metals of up to 16 atoms, by the force theorem, a k-mesh 1.5 times as fine, with the couplings faded out by 36 Å, changed the mean-field temperature by a median 1%. It changed those stiffnesses and magnon speeds that we would give as values by a median 3%, and one in ten by over 14%, and it reversed the order's stability against small turns in 9 of the metals."]}, "run_times": {"this_property": ["r²SCAN single point (6 atoms, 168 k-points, spin-polarised, light settings): 13 s on 4 vCPUs (Intel Xeon).", "r²SCAN single point with exchange couplings (6 atoms, 972 k-points, spin-polarised): 21 min on 4 vCPUs (Intel Xeon).", "UppASD, classical Heisenberg Monte Carlo temperature scan with the model's ground state and spin waves (1 spin and 299 couplings per cell, supercells of some thousands of spins): 4.9 min on 2 vCPUs (AMD EPYC).", "Together these used 94 vCPU-minutes."]}}